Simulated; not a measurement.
{"formula": "AgB2PO6", "space_group": "C2/c", "property": "band gap", "method": {"name": "HSE06, without phonons or spin–orbit coupling, but for the values that name the coupling", "program": "dft", "known_error": "In our tests on 80 compounds of Cu or Ag, HSE06 missed the measured gap by 0.35 eV on average, and was usually too narrow."}, "notes": ["Coordinates of k are in the reciprocal axes of the conventional cell."], "structure": {"cell": {"a": 9.995, "b": 10.351, "c": 4.627, "beta": 111.7}, "sites": [["Ag", "4e", 0, 0.0742, 0.25], ["B", "8f", 0.191, 0.4533, 0.0667], ["P", "4e", 0, 0.7258, 0.25], ["O", "8f", 0.0792, 0.3698, 0.032], ["O", "8f", 0.1097, 0.199, 0.6701], ["O", "8f", 0.2416, 0.4727, 0.8293]], "relaxed_in": "r²SCAN+rVV10", "starting_structure": "a calculated one from the Alexandria database"}, "values": {"band_gap_eV": 3.81, "gap_type": "indirect", "valence_top_at": "zone-boundary point k = (0, 1, 0)", "conduction_bottom_at": "Γ", "least_direct_gap_eV": 3.9, "least_direct_gap_at": "Γ", "band_gap_with_spin_orbit_eV": 3.78}, "ground_state": {"method": "r²SCAN+rVV10", "program": "dft", "energy_above_hull_meV_per_atom": 105, "band_gap_eV": 2.54, "magnetic_order": "none"}, "notes_on_the_results": {"notes": ["The gap with spin–orbit coupling is HSE06's, less the 0.03 eV that the coupling takes from the gap in r²SCAN on this structure."]}, "run_times": {"this_property": ["HSE06 single point with band energies (20 atoms, 45 k-points, bands at 5 k-points): 19 s on 16 vCPUs (AMD EPYC).", "r²SCAN single point (20 atoms, 45 k-points): 9 s on 4 vCPUs (AMD EPYC).", "r²SCAN single point (20 atoms, 192 k-points): 11 s on 16 vCPUs (AMD EPYC).", "r²SCAN single point with band energies (20 atoms, 45 k-points, bands at 84 k-points): 9 s on 16 vCPUs (AMD EPYC).", "r²SCAN single point with band energies (20 atoms, 45 k-points, bands at 10 k-points): 10 s on 4 vCPUs (AMD EPYC).", "r²SCAN+SOC single point with band energies (20 atoms, 45 k-points, with a search for the band edges over many further k-points): 10 s on 16 vCPUs (AMD EPYC).", "Together these used 14 vCPU-minutes.", "Of these, the runs added for a study of the band edges with spin–orbit coupling (methods run: r²SCAN, r²SCAN+SOC) used 9.3 vCPU-minutes.", "A calculation may also rest on runs that weren't added for it."]}}